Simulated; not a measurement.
{"formula": "Ca2P2S6", "space_group": "P2_1/c", "property": "spin–orbit splittings at the band edges", "method": {"name": "r²SCAN with spin–orbit coupling", "program": "dft", "known_error": "In our tests on 11 semiconductors with no atom heavier than tellurium, r²SCAN's split-off energies were typically 5% under the measured ones (in Carrier and Wei, arXiv:cond-mat/0403409), while its gaps are usually too narrow, and its spin splittings have had only one test against measurement (Sakano et al., arXiv:1205.3005)."}, "notes": ["The bands, and so the gap, were made self-consistent with spin–orbit coupling, with no atom moved.", "The crystal has an inversion, which with time reversal keeps every level twofold, so no band's spins are split.", "Coordinates of k are in the reciprocal axes of the conventional cell.", "The remaining notes are on the crystal's structure and ground state.", "The gap in r²SCAN is typically 20 to 30% too narrow, by our tests."], "values": {"r²SCAN_gap_without_the_coupling_eV": 3.52, "r²SCAN_gap_with_the_coupling_eV": 3.52, "valence_top_at": "near k = (0.47, 0.26, −0.32)", "conduction_bottom_at": "zone-boundary point k = (0.5, 0, 0)", "valence_spin_splitting_meV": 0, "valence_spin_splitting_coefficient_α_eV_Å": 0, "conduction_spin_splitting_meV": 0, "conduction_spin_splitting_coefficient_α_eV_Å": 0}, "structure": {"cell": {"a": 6.573, "b": 7.32, "c": 11.134, "beta": 124.06}, "sites": [["Ca", "4e", 0.213, 0.1192, 0.2523], ["P", "4e", 0.1354, 0.6086, 0.066], ["S", "4e", 0.0796, 0.1937, 0.9325], ["S", "4e", 0.2752, 0.6931, 0.9532], ["S", "4e", 0.3833, 0.0069, 0.7592]], "relaxed_in": "r²SCAN", "starting_structure": "a calculated one from the Materials Project"}, "ground_state": {"method": "r²SCAN", "program": "dft", "energy_above_hull_meV_per_atom": 0, "magnetic_order": "none"}, "notes_on_the_results": {"notes": ["Without the coupling, neither edge is a threefold level that lies clear of the other bands, so no split-off energy is given."]}, "run_times": {"this_property": ["r²SCAN+SOC single point with band energies (20 atoms, 24 k-points, with a search for the band edges): 15 min on 16 vCPUs (Intel Xeon)."]}}